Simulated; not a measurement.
{"material": "amorphous Sn₀.₉Mg₀.₁O₁.₉ on GaN", "family": "amorphous insulators on GaN and silicon carbide", "design": {"channel": "GaN", "host": "Sn", "guest": "Mg", "share": 0.1, "nitrogen": 0}, "what": "one cell of amorphous Sn₀.₉Mg₀.₁O₁.₉", "formula": "Mg4Sn35O74", "method": "Quenched from the melt with the learned potential PET-MAD, which also gave the vibrations, and relaxed with its cell in r²SCAN (our DFT code). The gap with vibrations is from one snapshot, so its difference from the gap at rest is noisy. A gap is at Γ. It passes over one filled level for every 20 anions, and up to as many empty ones that are spread over fewer than ten atoms. The optical permittivity is from r²SCAN in VASP.", "check_against_measurements": {"summary": "Barriers for holes were compared with 18 photoemission values from three groups, mostly of simple oxides on GaN. A change of insulator within one group's values was 0.63 eV off, against 1.03 eV for predicting no change, but among the metal oxides alone it was hardly better than predicting no change. Barriers for electrons failed the same check (1.6 eV off, no better than no change), and oxynitrides, the interface's own dipole and the other properties are unchecked.", "properties": {"barrier for holes": {"bar": "missed, with an error in a change of 0.63 eV, where 0.5 was allowed and predicting no change gives 1.03", "least_change_taken_as_resolved": "0.65 eV"}}, "failed": {"barrier for electrons": "an error in a change of 1.63 eV, against a bar of 0.50 and 1.60 for predicting no change"}}, "known_limit": "Against 12 measured cases on GaN and SiC, ten of this method's conduction edges were within about 0.8 eV, as often high as low. MgO's was about 3 eV too low, and that of an oxide of Al and Ti 1.5 eV too high. So a change in the barrier for electrons between insulators was no better than predicting none.", "caveats": ["By our own rule, a cell is partly crystallised if its cations' strongest Bragg peak is over half a perfect crystal's. Glassy ones have 0.15 to 0.4 of it, and some lie between.", "The hybrid's gaps of these glasses can miss those of real films by about 2 eV either way. Silica's is 9.9 eV against a measured 8.9 (Afanas'ev and Stesmans, 2000), and MgO's barriers on GaN are 2.3 eV for holes and 0.1 for electrons, against a measured 1.2 and 2.8 (Supardan and colleagues, 2019)."], "quench_ps": 13.8, "partly_crystallised": false, "density_g_cm3": 5.94, "optical_permittivity_zz": 3.966, "gap_ev": {"r2scan": 1.544, "hse06": 2.574, "dielectric_dependent_pbe0": 3.325, "dielectric_dependent_pbe0_with_vibrations": 3.091}, "cations": {"Mg": {"anions_around": 5.0, "median_bond_angstrom": 2.063}, "Sn": {"anions_around": 5.629, "median_bond_angstrom": 2.065}}, "largest_force_left_ev_angstrom": 0.414, "structure_from_learned_potential": {"lattice_angstrom": [[11.558, 0.0, 0.0], [0.0, 11.558, 0.0], [0.0, 0.0, 11.558]], "sites_fractional": [["Sn", 0.8113, 0.6513, 0.9445], ["O", 0.8255, 0.9999, 0.6952], ["O", 0.9409, 0.1233, 0.854], ["O", 0.2127, 0.164, 0.2451], ["O", 0.6879, 0.4783, 0.4948], ["Sn", 0.1756, 0.5501, 0.312], ["Mg", 0.9965, 0.6399, 0.1335], ["O", 0.9117, 0.9508, 0.446], ["O", 0.4215, 0.8374, 0.6607], ["O", 0.5655, 0.4315, 0.7022], ["O", 0.9522, 0.5598, 0.9765], ["Sn", 0.1153, 0.0668, 0.7963], ["Sn", 0.3817, 0.7023, 0.389], ["O", 0.673, 0.5726, 0.2884], ["O", 0.8963, 0.4197, 0.3549], ["O", 0.9102, 0.7649, 0.7836], ["Sn", 0.8463, 0.2932, 0.4777], ["Sn", 0.2001, 0.3213, 0.8691], ["O", 0.1973, 0.1461, 0.9328], ["Sn", 0.5502, 0.1781, 0.5177], ["O", 0.5398, 0.7939, 0.0995], ["O", 0.1574, 0.195, 0.4971], ["Sn", 0.8799, 0.0765, 0.0127], ["Sn", 0.8925, 0.8382, 0.3256], ["O", 0.5363, 0.7446, 0.3167], ["Sn", 0.6674, 0.7113, 0.1856], ["O", 0.3849, 0.8714, 0.4237], ["O", 0.8876, 0.4411, 0.5824], ["O", 0.1751, 0.9751, 0.4367], ["O", 0.9699, 0.2005, 0.3739], ["O", 0.2148, 0.808, 0.6281], ["Sn", 0.5865, 0.7829, 0.6823], ["Sn", 0.2875, 0.2092, 0.617], ["O", 0.1011, 0.4429, 0.7652], ["O", 0.4541, 0.9887, 0.2436], ["O", 0.9186, 0.9088, 0.9789], ["Sn", 0.1336, 0.2858, 0.3512], ["Sn", 0.5629, 0.9147, 0.3654], ["O", 0.286, 0.3798, 0.5701], ["Sn", 0.6322, 0.427, 0.0843], ["O", 0.0968, 0.4512, 0.4567], ["O", 0.4989, 0.6716, 0.7918], ["O", 0.8073, 0.1686, 0.1293], ["Sn", 0.1668, 0.5292, 0.6204], ["Mg", 0.6174, 0.4045, 0.352], ["O", 0.1475, 0.226, 0.727], ["O", 0.8346, 0.6966, 0.4248], ["Mg", 0.2765, 0.0119, 0.2966], ["Sn", 0.8657, 0.3004, 0.2221], ["Sn", 0.1435, 0.2129, 0.0907], ["Sn", 0.2536, 0.6477, 0.0665], ["O", 0.1257, 0.9082, 0.8667], ["Sn", 0.0295, 0.0623, 0.4985], ["O", 0.0426, 0.3206, 0.9516], ["O", 0.2605, 0.3987, 0.2953], ["Sn", 0.063, 0.7951, 0.7137], ["Sn", 0.8088, 0.898, 0.8293], ["Sn", 0.6631, 0.6486, 0.453], ["O", 0.5013, 0.3351, 0.4622], ["Sn", 0.3004, 0.9441, 0.5604], ["O", 0.406, 0.565, 0.0564], ["O", 0.0399, 0.0692, 0.0888], ["O", 0.8076, 0.5362, 0.8127], ["O", 0.6892, 0.6489, 0.6351], ["O", 0.3827, 0.1006, 0.4961], ["O", 0.0404, 0.3148, 0.1942], ["O", 0.109, 0.7336, 0.0379], ["O", 0.1457, 0.5356, 0.1375], ["O", 0.4641, 0.2074, 0.6683], ["O", 0.702, 0.7662, 0.8825], ["O", 0.5249, 0.3916, 0.2076], ["O", 0.7974, 0.4108, 0.1049], ["O", 0.541, 0.3698, 0.9586], ["O", 0.0328, 0.6408, 0.5853], ["O", 0.6269, 0.0535, 0.436], ["Sn", 0.7347, 0.4755, 0.6665], ["O", 0.2904, 0.677, 0.2437], ["O", 0.3277, 0.7317, 0.9313], ["Sn", 0.4408, 0.4568, 0.5764], ["O", 0.8227, 0.3316, 0.7767], ["O", 0.3504, 0.3441, 0.7945], ["O", 0.2497, 0.6156, 0.4582], ["O", 0.7084, 0.2401, 0.5873], ["O", 0.2744, 0.0489, 0.6972], ["O", 0.3341, 0.5684, 0.6679], ["O", 0.7296, 0.0067, 0.9477], ["O", 0.6179, 0.8132, 0.509], ["O", 0.0078, 0.8479, 0.205], ["O", 0.2608, 0.3324, 0.0375], ["O", 0.7342, 0.2754, 0.3419], ["O", 0.0519, 0.9745, 0.6563], ["Sn", 0.5157, 0.3005, 0.81], ["Sn", 0.3217, 0.7228, 0.7527], ["O", 0.6405, 0.1757, 0.8133], ["O", 0.9297, 0.1843, 0.5906], ["O", 0.7218, 0.8571, 0.2762], ["O", 0.4713, 0.8891, 0.9204], ["Sn", 0.9487, 0.4304, 0.8574], ["O", 0.2543, 0.9348, 0.1239], ["Sn", 0.8132, 0.1662, 0.7235], ["Sn", 0.9451, 0.5577, 0.4533], ["Sn", 0.0886, 0.9013, 0.049], ["Mg", 0.3653, 0.4046, 0.1473], ["O", 0.159, 0.6609, 0.775], ["O", 0.4884, 0.5931, 0.478], ["O", 0.6309, 0.9325, 0.7469], ["O", 0.0206, 0.6302, 0.311], ["Sn", 0.4218, 0.9527, 0.0775], ["O", 0.8274, 0.7018, 0.1145], ["O", 0.644, 0.5958, 0.0271], ["Sn", 0.572, 0.0276, 0.8796], ["Sn", 0.502, 0.6959, 0.962], ["O", 0.4756, 0.1007, 0.0014]]}, "structure_after_r2scan": {"lattice_angstrom": [[11.579, 0.021, 0.13], [0.021, 11.563, 0.521], [0.13, 0.521, 11.375]], "sites_fractional": [["Sn", 0.8058, 0.636, 0.9081], ["O", 0.754, 0.0028, 0.7481], ["O", 0.9222, 0.1005, 0.8683], ["O", 0.1932, 0.1547, 0.2484], ["O", 0.6591, 0.4817, 0.5211], ["Sn", 0.1834, 0.5466, 0.2819], ["Mg", 0.9843, 0.6129, 0.1111], ["O", 0.9107, 0.9455, 0.4798], ["O", 0.4166, 0.8068, 0.6173], ["O", 0.5667, 0.4145, 0.722], ["O", 0.9464, 0.5428, 0.961], ["Sn", 0.1179, 0.0748, 0.8087], ["Sn", 0.3882, 0.7065, 0.3492], ["O", 0.6936, 0.595, 0.3072], ["O", 0.8953, 0.4202, 0.3522], ["O", 0.9254, 0.7725, 0.8262], ["Sn", 0.8466, 0.2863, 0.4823], ["Sn", 0.2053, 0.3229, 0.8642], ["O", 0.1963, 0.143, 0.9439], ["Sn", 0.5558, 0.1711, 0.5259], ["O", 0.5974, 0.6488, 0.0761], ["O", 0.1663, 0.1867, 0.5037], ["Sn", 0.8627, 0.0808, 0.0417], ["Sn", 0.9142, 0.839, 0.3589], ["O", 0.5406, 0.7856, 0.2669], ["Sn", 0.6995, 0.7272, 0.1851], ["O", 0.367, 0.8762, 0.39], ["O", 0.8719, 0.4294, 0.5752], ["O", 0.1626, 0.9647, 0.4673], ["O", 0.9722, 0.1912, 0.3952], ["O", 0.2056, 0.8021, 0.6581], ["Sn", 0.5882, 0.8007, 0.6755], ["Sn", 0.2991, 0.2, 0.6167], ["O", 0.1219, 0.4496, 0.7521], ["O", 0.4816, 0.0331, 0.2113], ["O", 0.9138, 0.9126, 0.0302], ["Sn", 0.132, 0.2802, 0.3502], ["Sn", 0.5411, 0.9361, 0.3521], ["O", 0.3089, 0.3753, 0.5591], ["Sn", 0.6167, 0.4572, 0.0582], ["O", 0.104, 0.4322, 0.4387], ["O", 0.4978, 0.685, 0.7951], ["O", 0.7933, 0.2013, 0.12], ["Sn", 0.1903, 0.5062, 0.581], ["Mg", 0.6188, 0.4198, 0.3434], ["O", 0.1582, 0.23, 0.7263], ["O", 0.8494, 0.6912, 0.4484], ["Mg", 0.206, 0.9847, 0.3004], ["Sn", 0.8509, 0.3228, 0.217], ["Sn", 0.1263, 0.2214, 0.0921], ["Sn", 0.2354, 0.656, 0.0205], ["O", 0.1254, 0.9203, 0.9029], ["Sn", 0.026, 0.0599, 0.5259], ["O", 0.0394, 0.3105, 0.9371], ["O", 0.2586, 0.3896, 0.2741], ["Sn", 0.086, 0.8077, 0.7826], ["Sn", 0.8299, 0.9038, 0.8749], ["Sn", 0.6684, 0.6564, 0.464], ["O", 0.5108, 0.3302, 0.4602], ["Sn", 0.3046, 0.9361, 0.5637], ["O", 0.3869, 0.5693, 0.0047], ["O", 0.0248, 0.079, 0.103], ["O", 0.8605, 0.5652, 0.7527], ["O", 0.6746, 0.6557, 0.6431], ["O", 0.3929, 0.0891, 0.5055], ["O", 0.0255, 0.3171, 0.1947], ["O", 0.0934, 0.7447, 0.0615], ["O", 0.1435, 0.5321, 0.1108], ["O", 0.4672, 0.2001, 0.6791], ["O", 0.7016, 0.7817, 0.8579], ["O", 0.5215, 0.4341, 0.2034], ["O", 0.773, 0.4479, 0.1237], ["O", 0.5108, 0.3406, 0.9992], ["O", 0.0549, 0.6099, 0.5681], ["O", 0.6215, 0.0571, 0.4266], ["Sn", 0.731, 0.4755, 0.6884], ["O", 0.3035, 0.6728, 0.205], ["O", 0.3315, 0.7834, 0.92], ["Sn", 0.4687, 0.453, 0.5742], ["O", 0.8224, 0.3396, 0.7915], ["O", 0.3554, 0.348, 0.7923], ["O", 0.257, 0.6084, 0.4257], ["O", 0.7097, 0.2236, 0.5934], ["O", 0.2638, 0.0357, 0.7002], ["O", 0.3389, 0.5636, 0.6548], ["O", 0.7206, 0.994, 0.9853], ["O", 0.6176, 0.823, 0.4889], ["O", 0.0538, 0.8885, 0.2627], ["O", 0.2532, 0.3307, 0.0329], ["O", 0.7319, 0.2814, 0.3492], ["O", 0.0331, 0.9742, 0.6974], ["Sn", 0.5034, 0.2808, 0.842], ["Sn", 0.3286, 0.7018, 0.7472], ["O", 0.6492, 0.1827, 0.8384], ["O", 0.9287, 0.1791, 0.6162], ["O", 0.7717, 0.8578, 0.2614], ["O", 0.5166, 0.8864, 0.9999], ["Sn", 0.9641, 0.4377, 0.8329], ["O", 0.2501, 0.9462, 0.1335], ["Sn", 0.8043, 0.173, 0.7438], ["Sn", 0.9549, 0.5455, 0.4486], ["Sn", 0.0825, 0.9095, 0.0833], ["Mg", 0.3756, 0.3983, 0.1228], ["O", 0.1746, 0.659, 0.8443], ["O", 0.4912, 0.6031, 0.4532], ["O", 0.533, 0.9476, 0.7311], ["O", 0.0225, 0.6234, 0.2924], ["Sn", 0.4032, 0.9957, 0.071], ["O", 0.8281, 0.6957, 0.0722], ["O", 0.6781, 0.5199, 0.8982], ["Sn", 0.5911, 0.016, 0.8687], ["Sn", 0.4884, 0.7164, 0.9627], ["O", 0.4522, 0.1043, 0.9334]]}, "run_times": ["r²SCAN and HSE06 on the channel's crystal in our DFT code (4 atoms): 11 s on 16 vCPUs (Intel Xeon).", "melt, quench and vibrations of the glass with PET-MAD, 6 runs (113 atoms): 1,860 to 3,031 s each on 4 vCPUs (AMD EPYC).", "r²SCAN relaxation of the glass in our DFT code, 5 runs (113 atoms): 324 to 1,145 s each on 16 vCPUs (Intel Xeon).", "levels of the glass in our DFT code, once with HSE06 and twice with dielectric-dependent PBE0, 5 runs (113 atoms): 511 to 1,048 s each on 16 vCPUs (Intel Xeon).", "r²SCAN relaxation of the glass in our DFT code, with no result: 767 s on 16 vCPUs (Intel Xeon).", "melt and quench of the insulator on the channel with PET-MAD, 10 runs (293 atoms): 598 to 2,781 s each on 16 vCPUs (AMD EPYC, Intel Xeon).", "r²SCAN relaxation of the stack in our DFT code, 10 runs (383 atoms): 411 to 1,651 s each on 16 vCPUs (Intel Xeon)."]}